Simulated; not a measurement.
{"formula": "TlPaCl6", "space_group": "R-3", "property": "effective masses", "method": {"name": "r²SCAN+rVV10 without spin–orbit coupling or phonons, as the bare bands' conductivity masses, averaged over each edge's carriers at 300 K", "program": "The DFT code and BoltzTraP2 26.3.1"}, "notes": ["A carrier's mass is the harmonic mean over directions.", "The distance to the next band is the least at one k-point, among the states within 0.1 eV of the edge.", "A density-of-states mass gives the effective density of states at 300 K, and can lie under the conductivity mass where a band isn't parabolic.", "Values are capped at 50 mₑ. A heavier mass is only rough, and the interpolation's noise can make it far too light.", "In reality an actinide's 5f bands are much changed by spin–orbit coupling and by correlation, which are left out, so the figures for any edge that is made of them are only a rough guide.", "The remaining notes are on the crystal's structure and ground state.", "Few compounds of Pa have been made, so a missing competing phase is likelier than usual.", "Where empty 5f levels set the gap, that in r²SCAN+rVV10 can be far narrower than a hybrid functional's, and we haven't tested it against measurement.", "With spin–orbit coupling a gap in r²SCAN+rVV10 is usually too narrow, so it needn't be nearer the real one than the gap without."], "caution": "Some of these results are doubtful; see the notes after them.", "structure": {"cell": {"a": 6.809, "c": 18.932}, "sites": [["Tl", "3a", 0, 0, 0], ["Pa", "3b", 0, 0, 0.5], ["Cl", "18f", 0.0001, 0.395, 0.0894]], "relaxed_in": "r²SCAN+rVV10", "starting_structure": "a calculated one from the Open Quantum Materials Database"}, "values": {"electron_mass_mₑ": "over 50", "electron_masses_by_direction_mₑ": {"in the ab plane": "over 50", "along c": "over 50"}, "electron_density_of_states_mass_mₑ": 40, "effective_density_of_conduction_states_at_300_K_per_cm3": 6.4e+21, "conduction_bottom_at": "Γ", "distance_to_the_next_conduction_band_eV": 0.25, "hole_mass_mₑ": 3.5, "hole_masses_by_direction_mₑ": {"in the ab plane": 4.7, "along c": 2.3}, "hole_density_of_states_mass_mₑ": 5.5, "effective_density_of_valence_states_at_300_K_per_cm3": 3.3e+20, "valence_top_at": "Γ", "distance_to_the_next_valence_band_eV": 0.53}, "ground_state": {"method": "r²SCAN+rVV10", "program": "dft", "energy_above_hull_meV_per_atom": 0, "magnetic_order": "none"}, "notes_on_the_results": {"notes": ["Electrons, whose edge lies at Γ: 5000 mₑ in the ab plane and 2300 along c, with a harmonic mean of 3600. Their density-of-states mass, with all bands and valleys, is 40.3 mₑ. At the edge's own wavevector, the next band lies 0.25 eV higher. Among the states within 0.1 eV of the edge, that vertical distance is no smaller."], "on_the_method": {"known_error": "We have no test on bands as narrow as its electrons' and holes', whose masses depend strongly on the functional, and whose real carriers often hop as small polarons."}}, "run_times": {"this_property": ["r²SCAN+rVV10 single point with band energies, 2 runs (8 atoms, 50 k-points): 5 s (bands at 1 k-point) and 8 s (bands at 40 k-points) on 4 vCPUs (AMD EPYC).", "r²SCAN+rVV10 single point with band energies, 3 runs (8 atoms, 50 k-points): from 6 s (bands at 238 k-points) to 11 s (bands at 320 k-points) on 16 vCPUs (AMD EPYC), summing to 28 s.", "BoltzTraP2, band interpolation and Boltzmann transport (8 atoms, 5 bands, 254 irreducible k-points): 4 s on 4 vCPUs (AMD EPYC).", "Together these used 8.6 vCPU-minutes."]}}